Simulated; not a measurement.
{"formula": "C5H5ClCuN3O2", "space_group": "P2_1/c", "property": "band gap under pressure", "method": {"name": "r²SCAN+rVV10, from cells of slightly less and more volume with the shape and atoms relaxed, at 0 K", "program": "dft", "known_error": "In our tests of r²SCAN on nine mostly stiff crystals without moments, the gap's dE/d ln V was on average 1.0 eV from the measured one and its dE/dP 7 meV per GPa, though a soft crystal's error per GPa can be many times that."}, "notes": ["Its molecules, chains or layers are only weakly bound to one another, so the modulus, and any slope per GPa, is rough.", "The remaining notes are on the crystal's structure and ground state.", "r²SCAN+rVV10 puts Cu's and Ag's filled d levels too high, so such a compound's gap is typically 0.6 to 1.1 eV too narrow, and can close."], "caution": "Some of these results are doubtful; see the notes after them.", "values": {"gap_slope_with_pressure_meV_per_GPa": -1.4, "gap_slope_with_log_volume_eV": 0.02, "least_direct_gap_slope_with_log_volume_eV": -0.17, "hydrostatic_bulk_modulus_GPa": 18.1}, "structure": {"cell": {"a": 3.619, "b": 15.3, "c": 13.074, "beta": 92.43}, "sites": [["Cu", "4e", 0.1516, 0.0206, 0.4139], ["C", "4e", 0.0822, 0.2369, 0.2114], ["C", "4e", 0.093, 0.698, 0.0918], ["C", "4e", 0.0734, 0.6992, 0.7316], ["C", "4e", 0.1447, 0.1531, 0.2544], ["C", "4e", 0.1648, 0.7193, 0.6312], ["O", "4e", 0.4079, 0.6749, 0.4806], ["O", "4e", 0.4196, 0.584, 0.6084], ["N", "4e", 0.0602, 0.1352, 0.3532], ["N", "4e", 0.2897, 0.0891, 0.2001], ["N", "4e", 0.3392, 0.6553, 0.5701], ["H", "4e", 0.1621, 0.2493, 0.134], ["H", "4e", 0.1623, 0.6813, 0.0144], ["H", "4e", 0.1254, 0.6348, 0.7627], ["H", "4e", 0.3366, 0.0296, 0.2317], ["H", "4e", 0.3683, 0.1002, 0.1277], ["Cl", "4e", 0.3559, 0.0711, 0.5961]], "relaxed_in": "r²SCAN+rVV10", "starting_structure": "a measured one from the Crystallography Open Database"}, "ground_state": {"method": "r²SCAN+rVV10", "program": "dft", "energy_above_hull_meV_per_atom": 350, "band_gap_eV": 0.66, "magnetic_order": "none"}, "notes_on_the_results": {"notes": ["With 2% less and more volume (steps of 0.02 in ln V), and the shape and atoms relaxed, the pressure changes by +0.39 and −0.34 GPa, which is a bulk modulus of 18.1 GPa. Each 1% of volume changes a by 0.50%, b by 0.17% and c by 0.31%, and the angles too.", "The r²SCAN+rVV10 gap changes by 0 meV when squeezed and by +1 meV when stretched, so dE/d ln V is 0.02 eV and dE/dP is −1.4 meV per GPa.", "The least direct gap changes by +4 meV when squeezed and by −3 meV when stretched, so its dE/d ln V is −0.17 eV and its dE/dP is 9.3 meV per GPa.", "A slope of under 1 eV in the volume is within the method's error, so even its sign is unsure."]}, "run_times": {"this_property": ["r²SCAN+rVV10 relaxation in a fixed cell, 9 runs (68 atoms, 60 k-points): from 20 s (1 step) to 75 s (4 steps) on 16 vCPUs (AMD EPYC), summing to 8.2 min.", "r²SCAN+rVV10 single point with band energies, 3 runs (68 atoms, 40 k-points): from 23 s to 31 s (both of those: bands at 36 k-points) on 16 vCPUs (AMD EPYC), summing to 82 s.", "Together these used 2.6 vCPU-hours."]}}